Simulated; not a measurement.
{"material": "amorphous Al₀.₅Pr₀.₅O₁.₂₉N₀.₁₄ on 4H-SiC", "family": "amorphous insulators on GaN and silicon carbide", "design": {"channel": "4H-SiC", "host": "Al", "guest": "Pr", "share": 0.5, "nitrogen": 0.1}, "what": "band alignment of amorphous Al₀.₅Pr₀.₅O₁.₂₉N₀.₁₄ on 4H-SiC(0001)", "method": "The line-up is the mean of 10 stacks in r²SCAN, and the insulator's edges are the median of 6 vibrating cells in dielectric-dependent PBE0. All were quenched with the learned potential PET-MAD. The channel's edges are HSE06's, with spin–orbit coupling. The code is our DFT code, but for the channel's lattice and spin–orbit shift and the permittivity, which are VASP's. The interfaces are abrupt, with no interlayer. A stack has a gap if r²SCAN gives it over 0.3 eV at its one k-point. The others are averaged in, and the barriers are unsound if they are the majority. The optical permittivity is from r²SCAN in VASP.", "check_against_measurements": {"summary": "Barriers for holes were compared with 18 photoemission values from three groups, mostly of simple oxides on GaN. A change of insulator within one group's values was 0.63 eV off, against 1.03 eV for predicting no change, but among the metal oxides alone it was hardly better than predicting no change. Barriers for electrons failed the same check (1.6 eV off, no better than no change), and oxynitrides, the interface's own dipole and the other properties are unchecked.", "properties": {"barrier for holes": {"bar": "missed, with an error in a change of 0.63 eV, where 0.5 was allowed and predicting no change gives 1.03", "least_change_taken_as_resolved": "0.65 eV"}}, "failed": {"barrier for electrons": "an error in a change of 1.63 eV, against a bar of 0.50 and 1.60 for predicting no change"}}, "known_limit": "Against 12 measured cases on GaN and SiC, ten of this method's conduction edges were within about 0.8 eV, as often high as low. MgO's was about 3 eV too low, and that of an oxide of Al and Ti 1.5 eV too high. So a change in the barrier for electrons between insulators was no better than predicting none. Where our DFT code holds a lanthanide's 4f shell in the core, it uses pslibrary's PAW files with an added f projector. That projector was set by agreement with VASP, so a repeat in VASP isn't wholly independent.", "caveats": ["The learned potential treated Pr as La. DFT has Pr with its 4f shell in the core, so the edges leave out any 4f levels.", "By our own rule, a cell is partly crystallised if its cations' strongest Bragg peak is over half a perfect crystal's. Glassy ones have 0.15 to 0.4 of it, and some lie between.", "The hybrid's gaps of these glasses can miss those of real films by about 2 eV either way. Silica's is 9.9 eV against a measured 8.9 (Afanas'ev and Stesmans, 2000), and MgO's barriers on GaN are 2.3 eV for holes and 0.1 for electrons, against a measured 1.2 and 2.8 (Supardan and colleagues, 2019)."], "against_photoemission": "This very pair wasn't compared. In the check's Al₂O₃ on 4H-SiC, the insulator's conduction edge over the channel's valence edge is 0.82 eV below one group's measured value, and the barrier for holes is 0.71 eV above one group's measured value. In the check's Al₂Hf₂O₇ on 4H-SiC, the insulator's conduction edge over the channel's valence edge is 0.24 eV below one group's measured value, and the barrier for holes is 1.01 eV above one group's measured value. Nitrogen moves the valence edge, and this design may miss by another amount.", "percent_of_stacks_with_a_gap": 100.0, "channel_gap_ev": 3.137, "values": {"electron_barrier_ev": 0.774, "hole_barrier_ev": 1.218, "insulator_gap_ev": 5.129, "density_g_cm3": 5.043, "optical_permittivity": 3.699}, "standard_errors_of_sampling": {"electron_barrier_ev": 0.125, "hole_barrier_ev": 0.092, "insulator_gap_ev": 0.111, "density_g_cm3": 0.021, "optical_permittivity": 0.02}, "partly_crystallised_but_counted_with_the_rest": {"stacks": "0 of 10", "cells_of_the_glass": "0 of 6"}, "definitions": "The barrier for holes is the channel's valence edge less the insulator's, and that for electrons is the insulator's conduction edge less the channel's. By our own rule, the glass's valence edge passes over one filled level for every 20 anions, which in oxides usually puts it 0.2 to 0.7 eV under the highest, and with nitrogen can put it further. Its conduction edge passes over up to as many empty levels that are spread over fewer than ten atoms.", "run_times": ["r²SCAN and HSE06 on the channel's crystal in our DFT code (8 atoms): 8 s on 16 vCPUs (Intel Xeon).", "melt, quench and vibrations of the glass with PET-MAD, 6 runs (107 atoms): 2,392 to 2,461 s each on 4 vCPUs (AMD EPYC).", "r²SCAN relaxation of the glass in our DFT code, 6 runs (107 atoms): 194 to 484 s each on 16 vCPUs (AMD EPYC, Intel Xeon).", "levels of the glass in our DFT code, once with HSE06 and twice with dielectric-dependent PBE0, 6 runs (107 atoms): 194 to 352 s each on 16 vCPUs (AMD EPYC).", "melt and quench of the insulator on the channel with PET-MAD, 10 runs (281 atoms): 1,288 to 14,490 s each on 16 vCPUs (AMD EPYC).", "r²SCAN relaxation of the stack in our DFT code, 10 runs (377 atoms): 204 to 873 s each on 16 vCPUs (AMD EPYC, Intel Xeon)."]}